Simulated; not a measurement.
{"formula": "YCoS3", "space_group": "Pnma", "property": "refractive index and optical absorption", "method": {"name": "r²SCAN by independent particles, moved to HSE06's gap, without excitons, local fields, phonons or spin–orbit coupling", "program": "dft", "known_error": "In our tests on 54 crystals with direct gaps over 1.2 eV, it missed the refractive index measured below the gap by 3% on average, while Abbe numbers were about a quarter too high, and absorption near the edge was often only half the measured."}, "notes": ["The onsets share the error of HSE06's gap. In our tests on eight compounds of Cr, Fe, Co or Ni without moments, HSE06's gap was always wider than the measured one, by 0.5 to 2.3 eV, about as much as it lay above plain r²SCAN's.", "Coordinates of k are in the reciprocal axes of the conventional cell."], "caution": "Some of these results are doubtful; see the notes after them.", "values": {"refractive_index_at_long_wavelengths": 3.67, "electronic_permittivity": 13.5, "refractive_index_at_589_nm": 3.71, "refractive_index_at_589_nm_by_polarisation": {"along a": 3.69, "along b": 3.84, "along c": 3.66}, "birefringence_at_long_wavelengths": 0.609, "birefringence_at_589_nm": 0.189, "abbe_number": null, "onset_of_direct_absorption_at_1_per_μm_eV": 1.15, "onset_above_band_gap_eV": 0.17, "onset_of_direct_absorption_at_10_per_μm_eV": 1.52, "direct_absorption_at_589_nm_per_μm": 38, "efficiency_of_an_ideal_solar_cell_0.5_μm_thick_by_direct_absorption_percent": 27.9}, "structure": {"cell": {"a": 7.581, "b": 3.602, "c": 12.431}, "sites": [["Y", "4c", 0.0882, 0.25, 0.1729], ["Co", "4c", 0.3322, 0.25, 0.9535], ["S", "4c", 0.1944, 0.25, 0.7899], ["S", "4c", 0.3412, 0.25, 0.5046], ["S", "4c", 0.5017, 0.25, 0.0996]], "relaxed_in": "r²SCAN", "starting_structure": "a guess, made by putting other elements into a known structure and scaling its cell"}, "ground_state": {"method": "r²SCAN", "program": "dft", "energy_above_hull_meV_per_atom": 69, "magnetic_order": "none"}, "notes_on_the_results": {"notes": ["Every transition is moved up by 0.39 eV, which makes the least direct gap 0.98 eV, as in HSE06. That is also its band gap.", "The transition across r²SCAN's least direct gap, at a point near k = (0, 0, 0.17), is weak: its Kane energy 2|p|²/m is 0.10 eV, as a mean over polarisations (0.00 along a, 0.00 along b and 0.30 along c). The first transition at that point whose mean Kane energy is 1 eV or more lies 0.39 eV higher.", "Some polarisation reaches 1 per μm at 1.01 eV, and at 1.29 eV all of them do, a spread of 0.28 eV. By axis, it is first reached at 1.22 eV along a, 1.29 eV along b and 1.01 eV along c.", "Up to 8 eV, the mean ε₂, smoothed by 0.1 eV, has peaks of 14 at 1.8 eV and 8.7 at 5.0 eV.", "Light of 589 nm lies above the direct gap, so the index there is the real part of a complex one, which we haven't tested and which can change fast with the wavelength. The mean index doesn't rise from 656 nm to 486, where it is 4.06 and 3.14, so it has no Abbe number.", "Sunlight (AM1.5G) offers 49.2 mA/cm² above the band gap of 0.98 eV, of which a film 500 nm thick on a mirror, with no reflection at its front, absorbs 43.8. With only the radiative loss of a perfect absorber with that gap, a film's efficiency would be 27.9%.", "If this gap lies between the filled and the empty d levels of Co, HSE06 may overstate it, since in pyrite it sets such levels over 1 eV farther apart than GW does (Zhang and Jiang, 2021, Front. Chem. 9, 747972). The onsets would then be too high, and the index too low.", "The remaining notes are on the crystal's structure and ground state.", "In r²SCAN, a gap as narrow as this crystal's is often half the real one, or less."]}, "run_times": {"this_property": ["HSE06 single point with band energies (20 atoms, 48 k-points, bands at 3 k-points): 55 s on 16 vCPUs (AMD EPYC).", "HSE06 single point (20 atoms, 48 k-points): 2.4 min on 16 vCPUs (AMD EPYC).", "r²SCAN single point with independent-particle optics, 2 runs (20 atoms, 120 k-points): 43 s (1 k-point for the optics, 67 empty bands) and 25 min (109 empty bands, k·p interpolation between the k-points) on 4 vCPUs (AMD EPYC).", "Together these used 2.6 vCPU-hours."]}}